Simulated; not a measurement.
{"formula": "Li9Ge4", "space_group": "Cmcm", "property": "electric field gradients and quadrupole couplings", "method": {"name": "r²SCAN", "program": "dft", "known_error": "In our tests on 74 crystals, 83 quadrupole couplings of various elements lay typically 10% from the measured ones, and within 25% four times in five, though small ones can be far off."}, "notes": ["The gradients are for atoms at rest. Vzz is the tensor's principal value of largest size. A coupling is the size of eQVzz/h, for the isotope's tabulated quadrupole moment Q (Stone, IAEA, INDC(NDS)-0833, 2021). A site's number counts its element's sites in the structure's order.", "The remaining notes are on the crystal's structure and ground state.", "The crystal's structure is within 0.1 Å of space group P6_3/mmc."], "caution": "Some of these results are doubtful; see the notes after them.", "values": {"sites": {"Li1": {"Vzz_1e21_V_per_m2": -0.01}, "Li2": {"Vzz_1e21_V_per_m2": -0.05, "asymmetry": 0.04, "Vzz_axis": "along c (towards a neighbouring Li)", "isotope": "7Li", "quadrupole_coupling_size_MHz": 0.048, "highest_NQR_line_MHz": 0.024}, "Li3": {"Vzz_1e21_V_per_m2": 0.03}, "Li4": {"Vzz_1e21_V_per_m2": 0.03}, "Li5": {"Vzz_1e21_V_per_m2": 0.11, "asymmetry": 0.0, "Vzz_axis": "along c (towards a neighbouring Ge)", "isotope": "7Li", "quadrupole_coupling_size_MHz": 0.109, "highest_NQR_line_MHz": 0.054}, "Ge1": {"Vzz_1e21_V_per_m2": -2.29, "asymmetry": 0.04, "isotope": "73Ge", "quadrupole_coupling_size_MHz": 10.9, "highest_NQR_line_MHz": 1.81}, "Ge2": {"Vzz_1e21_V_per_m2": 4.97, "asymmetry": 0.02, "isotope": "73Ge", "quadrupole_coupling_size_MHz": 23.6, "highest_NQR_line_MHz": 3.93}}}, "structure": {"cell": {"a": 4.442, "b": 7.686, "c": 23.584}, "sites": [["Li", "4c", 0, 0.1678, 0.25], ["Li", "8f", 0, 0.1674, 0.1312], ["Li", "8f", 0, 0.1671, 0.0164], ["Li", "8f", 0, 0.1662, 0.5937], ["Li", "8f", 0, 0.501, 0.1751], ["Ge", "8f", 0, 0.1655, 0.6997], ["Ge", "8f", 0, 0.5003, 0.0538]], "relaxed_in": "r²SCAN", "starting_structure": "a calculated one from the Materials Project"}, "ground_state": {"method": "r²SCAN", "program": "dft", "energy_above_hull_meV_per_atom": 11, "magnetic_order": "none"}, "notes_on_the_results": {"notes": ["At Ge1 and Ge2, a coarser mesh of k-points may change the gradient by up to a quarter, or by 0.04 × 10²¹ V/m² where it is small.", "At Li1 the asymmetry comes out as 0.06, with Vzz along c (towards a neighbouring Li), and 7Li's coupling and highest NQR line as 0.01 and 0.005 MHz. Only Vzz is given as a value, and it shows only that the gradient is near zero, since in a metal so small a one may be mostly the k-mesh's noise.", "At Li3 the asymmetry comes out as 0.07, with Vzz along c (towards a neighbouring Li), and 7Li's coupling and highest NQR line as 0.03 and 0.015 MHz. Only Vzz is given as a value, and it shows only that the gradient is near zero, since in a metal so small a one may be mostly the k-mesh's noise.", "At Li4 the asymmetry comes out as 0.01, with Vzz along c (along its bonds to Ge and Li), and 7Li's coupling and highest NQR line as 0.029 and 0.015 MHz. Only Vzz is given as a value, and it shows only that the gradient is near zero, since in a metal so small a one may be mostly the k-mesh's noise.", "The remaining notes are on the crystal's structure and ground state.", "The crystal lies 11 meV per atom above another structure of this formula, one built by analogy with a form of Li₉Si₄, in space group C2/m."]}, "run_times": {"this_property": ["r²SCAN single point with electric field gradients, 2 runs (26 atoms): 12 s (144 k-points) and 19 s (288 k-points) on 16 vCPUs (AMD EPYC)."]}}